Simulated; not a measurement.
{"title": "Co-reactant's ligand exchange, on hydroxylated monoclinic HfO₂(-111), with 2.3 terminal OH and 2.3 bridging OH per nm²: first Hf(OMe)₄ monomer binds at O–H and loses OMe as MeOH; and in this step H₂O replaces the grafted group's OMe with OH, releasing MeOH", "sort": "co-reactant's ligand exchange", "process": "Steps of this sort occur in a co-reactant's half-cycle of atomic layer deposition. These molecules and this surface are one of many combinations that were calculated for comparison, and need not be a working process.", "equation": "O–Hf(OMe)₃* + H₂O → O–Hf(OH)(OMe)₂* + MeOH", "notation": "A star marks what is bound to the surface. The atoms before a grafted atom count the surface's hydrogens that its ligands have taken, and it may be bonded to more. OMe is methoxo.", "surface": "hydroxylated monoclinic HfO₂(-111), with 2.3 terminal OH and 2.3 bridging OH per nm², carrying the product of O–H* + Hf(OMe)₄ → O–Hf(OMe)₃* + MeOH. Its Hf atom is bonded to two O of the face's own", "molecules": ["Hf(OMe)₄, tetramethoxohafnium", "H₂O, water", "MeOH, methanol"], "series": [{"series": "on several surfaces: first Hf(OMe)₄ monomer binds at X–H and loses OMe as MeOH; and in this step H₂O replaces the grafted group's OMe with OH, releasing MeOH", "what_changes": "the surface", "here": "hydroxylated monoclinic HfO₂(-111), with 2.3 terminal OH and 2.3 bridging OH per nm²"}, {"series": "on hydroxylated monoclinic HfO₂(-111), with 2.3 terminal OH and 2.3 bridging OH per nm²: first HfL₄ binds at O–H and loses L as HL; and in this step H₂O replaces the grafted group's L with OH, releasing HL", "what_changes": "the ligand L", "here": "OMe"}], "method": {"slab": "The slab was cut from the bulk crystal, with 3 trilayers, of which the lowest is held. Water was split on it, at places that were sought with the learned potential PET-MAD and ranked in r²SCAN+rVV10. Its back has the same ending, which is held too. The cell has r²SCAN+rVV10's own lattice constants. A terminal OH can lean over to bridge two Hf at almost no change of energy, so an adsorbate can move it. On the like face of ZrO₂ every OH is bridging. For this record DFT relaxed all but the 45 held atoms of the slab's 141 (Hf₃₇C₃H₂₀O₈₁), in a periodic cell of 11.87 by 12.09 Å at 114° (1.31 nm²) that is 32.5 Å high.", "dft": "Plane-wave PAW DFT in our DFT code, with a cutoff of 540 eV (around which the plane waves fade out), the Γ point alone, Gaussian smearing of 0.01 eV and a dipole correction. Each gas is one molecule in a box, at the same cutoff. Structures were converged on r²SCAN+rVV10's own forces, to 0.03 eV/Å unless a doubt says otherwise, by our optimiser, in which a learned potential only chooses the next point. Each energy is then a single point with a search for lower electronic states, magnetic ones included. The values in HSE06-D3(BJ), rev-vdW-DF2, RPBE and ωB97M-V are such single points on r²SCAN+rVV10's structures, and not those methods' own minima or saddles. RPBE has no dispersion term, so can put a state that dispersion binds, as it does a large adsorbed molecule, far too high.", "search": "Paths were searched with the potential PET-MAD (PET-MAD-S 1.6, learned from r²SCAN without spin), with D3(BJ) added. From 7 choices of reacting atoms it relaxed 205 poses with the bonds half made, tried to climb from 32 of them to saddles, and drove the bonds from 20 other starts, and found 30 paths, repeats included. The choices were of these sorts: at the grafted Hf, with the molecule's hydrogen going straight to the OMe; at the grafted Hf, with the molecule's proton passed on by an OH bonded to two Hf; at the grafted Hf, with the molecule's proton passed on by an OH bonded to one Hf. A second learned potential made 171 further searches for saddles and relaxed 200 poses of the adsorbed gas. 6 of the lowest paths were then tried in DFT. The record gives one that runs downhill from the gas if there is one, and otherwise the lowest, preferring those without side reactions. Each saddle has a negative curvature in DFT, and was followed down on both sides. A lower path, or another reaction altogether, may exist. Any barrier between the gas and the path's start wasn't searched for in DFT.", "zero_point_terms": "They are harmonic, from the vibrations of 13 atoms at and around the reacting bonds, with all the others held. Each is for r²SCAN+rVV10's own states, and needn't suit a method whose value is between others.", "warnings": "The optimiser's points go through the program's interface for dynamics, which can warn of a trajectory's energy whenever the search jumps to an unrelated structure. A real change of electronic state at a given structure shows against its single point, and is then listed as a doubt."}, "known_errors": ["This sort of step missed our check against measurements. Against 4 measured apparent activation energies, of silanes with silica's OH and of water with Al–CH₃, with zero-point terms added, r²SCAN+rVV10 was off by 0.27 eV on average (31% of their mean size), and too low in 2. On the same structures the error was 0.26 eV (30%) in HSE06-D3(BJ), 0.28 eV (33%) in rev-vdW-DF2, 0.48 eV (56%) in RPBE. Of 5 differences over 0.3 eV between those cases, r²SCAN+rVV10 had the right sign in 3, and was off by 0.45 eV (55%) on average. One reference was measured in supercritical CO₂, and one is our slope through two measured rates. No barrier of a metal precursor, or on a nitride, was checked. As a rough test of energies, one molecule's ligand exchanges in r²SCAN+rVV10 released this share of a whole cycle's measured heat, which includes the film's condensation: 72% for Al₂O₃.", "In 97 random steps of this kind, searched with one potential, a second search with twice the tries found a path more than 0.1 eV lower, or one with no barrier, in 16, where barriers averaged 0.9 eV. Three slower ones hadn't ended, and neither search can find a mechanism that wasn't among its routes.", "On our structures, mostly of non-metals, VASP's single points repeated 133 of r²SCAN+rVV10's barriers to 0.008 eV on average (1% of their mean size), and 159 reaction energies to 0.012 eV (1%). A finer k-mesh moved such values by under 0.01 eV on average (under 1%), and by 0.17 eV at most.", "Energies are electronic ones, extrapolated to no smearing, with no zero-point, thermal or entropy terms and no spin–orbit coupling. They hold for this slab and coverage, and the slab's size wasn't varied for this case."], "doubts": ["Some of these results are doubtful; see the notes after them."], "reacting_bonds": {"site_and_mechanism": "at the grafted Hf, with the molecule's hydrogen going straight to the OMe", "bonds_to_form": ["H143–O133", "Hf126–O142"], "bonds_to_break": ["O142–H143"], "bonds_free_to_break_or_stay": ["Hf126–O133"]}, "outcome": "One saddle was found on the path. The path's largest rise is from the adsorbed complex to the products apart.", "values": [{"quantity": "barrier", "definition": "The energy of the saddle less that of the adsorbed complex. The path itself starts 0.27 eV above the latter, and no barrier between those two was calculated.", "eV": {"r²SCAN+rVV10": 1.09, "HSE06-D3(BJ)": 1.1, "rev-vdW-DF2": 1.03, "RPBE": 0.94, "ωB97M-V": 1.17}, "agreement": "The slab's 4 methods with dispersion span 0.14 eV, or 13% of r²SCAN+rVV10's value.", "zero_point_term_to_add_eV": {"r²SCAN+rVV10": -0.14}}, {"quantity": "saddle's energy from the gas", "definition": "The energy of the saddle less that of the reactants apart. It's negative where the saddle lies below the gas's level.", "eV": {"r²SCAN+rVV10": -0.27, "HSE06-D3(BJ)": -0.15, "rev-vdW-DF2": -0.14, "RPBE": 0.36, "ωB97M-V": -0.16}, "agreement": "The slab's 4 methods with dispersion agree on the sign, and span 0.13 eV, or 48% of r²SCAN+rVV10's value. RPBE, without dispersion, has the opposite sign to r²SCAN+rVV10.", "zero_point_term_to_add_eV": {"r²SCAN+rVV10": -0.01}}, {"quantity": "reverse barrier", "definition": "The energy of the saddle less that of the path's end.", "eV": {"r²SCAN+rVV10": 0.31, "HSE06-D3(BJ)": 0.31, "rev-vdW-DF2": 0.26, "RPBE": 0.26, "ωB97M-V": 0.4}, "agreement": "The slab's 4 methods with dispersion span 0.14 eV, or 45% of r²SCAN+rVV10's value.", "zero_point_term_to_add_eV": {"r²SCAN+rVV10": -0.13}}, {"quantity": "largest rise", "definition": "Each method's own largest rise from one state to a later one, between the reactants and the products, among the states that it calculated. In r²SCAN+rVV10 it's from the adsorbed complex to the products apart.", "eV": {"r²SCAN+rVV10": 1.49, "HSE06-D3(BJ)": 1.39, "rev-vdW-DF2": 1.31, "RPBE": 0.94, "ωB97M-V": 1.45}, "agreement": "The slab's 4 methods with dispersion span 0.18 eV, or 12% of r²SCAN+rVV10's value.", "zero_point_term_to_add_eV": {"r²SCAN+rVV10": -0.1}}, {"quantity": "adsorption energy", "definition": "The energy of the adsorbed complex less that of the reactants apart. It's negative where the gas binds, before it reacts. Only places near the reacting sites were searched.", "eV": {"r²SCAN+rVV10": -1.35, "HSE06-D3(BJ)": -1.24, "rev-vdW-DF2": -1.17, "RPBE": -0.59, "ωB97M-V": -1.33}, "agreement": "The slab's 4 methods with dispersion agree on the sign, and span 0.18 eV, or 13% of r²SCAN+rVV10's value. RPBE, without dispersion, has the same sign as r²SCAN+rVV10.", "zero_point_term_to_add_eV": {"r²SCAN+rVV10": 0.13}}, {"quantity": "reaction energy", "definition": "The energy of the products apart less that of the reactants apart. It's negative where the step releases energy. The surface after was relaxed from this path's end, and may not be in its lowest form.", "eV": {"r²SCAN+rVV10": 0.14, "HSE06-D3(BJ)": 0.15, "rev-vdW-DF2": 0.14, "RPBE": 0.09, "ωB97M-V": 0.12}, "agreement": "The slab's 4 methods with dispersion agree on the sign, and span 0.03 eV, or 21% of r²SCAN+rVV10's value. RPBE, without dispersion, has the same sign as r²SCAN+rVV10.", "zero_point_term_to_add_eV": {"r²SCAN+rVV10": 0.02}}, {"quantity": "reaction energy before anything leaves", "definition": "The energy of the path's end less that of the reactants apart.", "eV": {"r²SCAN+rVV10": -0.57, "HSE06-D3(BJ)": -0.45, "rev-vdW-DF2": -0.41, "RPBE": 0.1, "ωB97M-V": -0.57}, "agreement": "The slab's 4 methods with dispersion agree on the sign, and span 0.16 eV, or 28% of r²SCAN+rVV10's value. RPBE, without dispersion, has the opposite sign to r²SCAN+rVV10.", "zero_point_term_to_add_eV": {"r²SCAN+rVV10": 0.12}}, {"quantity": "desorption energy of what leaves", "definition": "The energy of the products apart less that of the path's end. It includes the surface's relaxation afterwards, and no barrier to it was searched for.", "eV": {"r²SCAN+rVV10": 0.71, "HSE06-D3(BJ)": 0.6, "rev-vdW-DF2": 0.55, "RPBE": -0.01, "ωB97M-V": 0.68}, "agreement": "The slab's 4 methods with dispersion agree on the sign, and span 0.16 eV, or 23% of r²SCAN+rVV10's value.", "zero_point_term_to_add_eV": {"r²SCAN+rVV10": -0.1}}], "rate_constants": {"about": "log₁₀ of rates in s⁻¹ over one saddle at one site, by harmonic transition-state theory. Each takes its method's energies, and r²SCAN+rVV10's quantum vibrations of the atoms that the zero-point terms cover, with those under 50 cm⁻¹ raised to that. The spread is that of the methods with dispersion. It isn't the whole error, since tunnelling, other paths, anharmonic motion and the other atoms' entropy are left out. None is given where a barrier is too low for the theory, or from a molecule that the method binds by under 3kT. They haven't been checked against measurements, and aren't rates of growth or etching.", "tables": [{"of": "From the gas over the saddle. It's for a free site and an ideal gas at 1 Torr, and holds while adsorbed molecules mostly desorb again. None is given where they would mostly fill the site. The products lie above this saddle, so the whole step can be far slower.", "rates": [{"celsius": 300, "log10_per_second": {"r²SCAN+rVV10": 4.4, "HSE06-D3(BJ)": 3.4, "rev-vdW-DF2": 3.3, "RPBE": -1.1, "ωB97M-V": 3.5}, "spread_in_decades": 1.1}, {"celsius": 400, "log10_per_second": {"r²SCAN+rVV10": 4.1, "HSE06-D3(BJ)": 3.2, "rev-vdW-DF2": 3.1, "RPBE": -0.6, "ωB97M-V": 3.3}, "spread_in_decades": 1.0}]}, {"of": "From the adsorbed complex over the saddle. The molecule can desorb instead, so this doesn't rank gases by how readily they react. The products lie above this saddle, so the whole step can be far slower.", "rates": [{"celsius": 100, "log10_per_second": {"r²SCAN+rVV10": -0.1, "HSE06-D3(BJ)": -0.2, "rev-vdW-DF2": 0.7, "RPBE": 1.8, "ωB97M-V": -1.2}, "spread_in_decades": 1.9}, {"celsius": 200, "log10_per_second": {"r²SCAN+rVV10": 2.7, "HSE06-D3(BJ)": 2.6, "rev-vdW-DF2": 3.4, "RPBE": 4.2, "ωB97M-V": 1.9}, "spread_in_decades": 1.5}, {"celsius": 300, "log10_per_second": {"r²SCAN+rVV10": 4.5, "HSE06-D3(BJ)": 4.5, "rev-vdW-DF2": 5.1, "RPBE": 5.8, "ωB97M-V": 3.8}, "spread_in_decades": 1.3}, {"celsius": 400, "log10_per_second": {"r²SCAN+rVV10": 5.8, "HSE06-D3(BJ)": 5.8, "rev-vdW-DF2": 6.3, "RPBE": 6.9, "ωB97M-V": 5.2}, "spread_in_decades": 1.1}]}, {"of": "Backwards from the path's end over the saddle. The molecule can desorb instead, so this doesn't rank gases by how readily they react.", "rates": [{"celsius": 100, "log10_per_second": {"r²SCAN+rVV10": 10.3, "HSE06-D3(BJ)": 10.3, "rev-vdW-DF2": 10.8, "RPBE": null, "ωB97M-V": 9.0}, "spread_in_decades": 1.8}, {"celsius": 200, "log10_per_second": {"r²SCAN+rVV10": 10.8, "HSE06-D3(BJ)": 10.8, "rev-vdW-DF2": 11.3, "RPBE": null, "ωB97M-V": 9.8}, "spread_in_decades": 1.5}, {"celsius": 300, "log10_per_second": {"r²SCAN+rVV10": 11.2, "HSE06-D3(BJ)": 11.2, "rev-vdW-DF2": 11.5, "RPBE": null, "ωB97M-V": 10.3}, "spread_in_decades": 1.2}, {"celsius": 400, "log10_per_second": {"r²SCAN+rVV10": 11.4, "HSE06-D3(BJ)": 11.4, "rev-vdW-DF2": 11.7, "RPBE": null, "ωB97M-V": 10.7}, "spread_in_decades": 1.0}]}]}, "notes": ["A separate search over sites and conformers found no product of this equation alone that lies more than 0.05 eV below this path's."], "states": {"about": "All of these are r²SCAN+rVV10's, unless a key names another method. An atom's number is its place in the cell, and a bonded neighbour is any atom within about 1.3 times the sum of the covalent radii, which at a saddle can be a mere contact. Energies count from the surface before the step, with any arriving gas far away. An imaginary wavenumber is from DFT's curvature along a direction that the optimiser's model gave, so its size is a lower limit. Stiff vibrations are the harmonic ones above 1300 cm⁻¹, of the atoms around the reacting bonds alone. A slab's gap and edges are those of the whole thin slab at its k-points, surface states and underside included, so they aren't the material's own. Where a molecule has no bound empty level, its LUMO is a state of its box. The dipole is the whole cell's, and is positive where its positive end is on top.", "in_order": [{"state": "the surface before the step", "is": "a minimum", "lengths_Å": {"Hf126–O133": 1.93}, "stiff_vibrations_per_cm": [1481, 1491, 1496, 2980, 3037, 3047], "bonded_neighbours_Å": {"Hf126": "O121 1.92, O133 1.93, O138 2.05, O128 2.06, O109 2.13", "O133": "C132 1.39, Hf126 1.93"}, "bader_charges_e": {"Hf126": 2.64, "O133": -1.26}, "gap_eV": {"r²SCAN+rVV10": 4.86, "HSE06-D3(BJ)": 5.98}, "band_edges_from_the_vacuum_eV": {"r²SCAN+rVV10": {"highest_filled": -6.3, "lowest_empty": -1.44}, "HSE06-D3(BJ)": {"highest_filled": -7.05, "lowest_empty": -1.07}}, "dipole_e_Å": 0.54}, {"state": "the arriving gas", "is": "a molecule of H₂O", "lengths_Å": {"O142–H143": 0.96}, "stiff_vibrations_per_cm": [1642, 3811, 3913], "bonded_neighbours_Å": {"O142": "H143 0.96, H144 0.96", "H143": "O142 0.96"}, "bader_charges_e": {"O142": -1.13, "H143": 0.57}, "homo_lumo_gap_eV": {"r²SCAN+rVV10": 7.22, "HSE06-D3(BJ)": 7.97}}, {"state": "the adsorbed complex", "is": "a minimum off the path, the lowest that was found with the gas whole, which may lie at another site", "energy_eV": -1.35, "lengths_Å": {"O142–H143": 1.01, "O142–Hf102": 2.32, "H143–O122": 1.65}, "bonded_neighbours_Å": {"Hf102": "O81 2.04, O114 2.08, O104 2.12, O110 2.15, O96 2.16, O90 2.24, O142 2.32", "O122": "H124 0.96, Hf98 2.09", "O142": "H144 0.97, H143 1.01, Hf102 2.32", "H143": "O142 1.01"}, "bader_charges_e": {"Hf102": 2.73, "O122": -1.27, "O142": -1.25, "H143": 0.65, "sum over the atoms from the gas": 0.01}, "gap_eV": {"r²SCAN+rVV10": 4.86, "HSE06-D3(BJ)": 5.94}, "dipole_e_Å": 0.61, "other_bonds_since_the_reactants": "Hf102–O142 formed"}, {"state": "the path's start", "is": "a minimum", "energy_eV": -1.09, "lengths_Å": {"H143–O133": 3.51, "Hf126–O142": 2.33, "O142–H143": 0.97, "Hf126–O133": 1.92}}, {"state": "the saddle", "is": "a saddle", "energy_eV": -0.27, "lengths_Å": {"H143–O133": 1.19, "Hf126–O142": 2.21, "O142–H143": 1.22, "Hf126–O133": 2.14}, "angles_deg": {"O142–H143–O133": 138, "Hf126–O133–H143": 82, "H143–O142–Hf126": 78, "O133–Hf126–O142": 62}, "imaginary_wavenumber_per_cm": 816, "bonded_neighbours_Å": {"Hf126": "O121 1.95, O138 2.06, O128 2.07, O109 2.10, O133 2.14, O142 2.21, H143 2.30", "O133": "H143 1.19, C132 1.41, Hf126 2.14", "O142": "H144 0.96, H143 1.22, Hf126 2.21", "H143": "O133 1.19, O142 1.22, Hf126 2.30"}, "bader_charges_e": {"Hf126": 2.68, "O133": -1.25, "O142": -1.26, "H143": 0.64}, "gap_eV": {"r²SCAN+rVV10": 4.84, "HSE06-D3(BJ)": 5.94}, "dipole_e_Å": 0.59}, {"state": "the path's end", "is": "a minimum", "energy_eV": -0.57, "lengths_Å": {"H143–O133": 0.97, "Hf126–O142": 2.04, "O142–H143": 1.89, "Hf126–O133": 2.31}, "bonded_neighbours_Å": {"Hf126": "O121 1.96, O142 2.04, O138 2.05, O128 2.09, O109 2.11, O133 2.31", "O133": "H143 0.97, C132 1.44, Hf126 2.31", "O142": "H144 0.96, Hf126 2.04", "H143": "O133 0.97"}, "bader_charges_e": {"Hf126": 2.68, "O133": -1.19, "O142": -1.28, "H143": 0.63}, "gap_eV": {"r²SCAN+rVV10": 4.83, "HSE06-D3(BJ)": 5.92}, "dipole_e_Å": 0.68}, {"state": "the surface after the step", "is": "a minimum", "lengths_Å": {"Hf126–O142": 1.94}, "stiff_vibrations_per_cm": [3969], "bonded_neighbours_Å": {"Hf126": "O121 1.92, O142 1.94, O138 2.05, O128 2.06, O109 2.12", "O142": "H144 0.95, Hf126 1.94"}, "bader_charges_e": {"Hf126": 2.65, "O142": -1.29}, "gap_eV": {"r²SCAN+rVV10": 4.86, "HSE06-D3(BJ)": 5.99}, "band_edges_from_the_vacuum_eV": {"r²SCAN+rVV10": {"highest_filled": -6.32, "lowest_empty": -1.46}, "HSE06-D3(BJ)": {"highest_filled": -7.06, "lowest_empty": -1.07}}, "dipole_e_Å": 0.53}, {"state": "the leaving gas", "is": "a molecule of CH₄O", "lengths_Å": {"H143–O133": 0.96}, "stiff_vibrations_per_cm": [1376, 1475, 1495, 1507, 2986, 3036, 3114, 3832], "bonded_neighbours_Å": {"O133": "H143 0.96, C132 1.42", "H143": "O133 0.96"}, "bader_charges_e": {"O133": -1.11, "H143": 0.56}, "homo_lumo_gap_eV": {"r²SCAN+rVV10": 6.42, "HSE06-D3(BJ)": 7.07}}]}, "structures": {"about": "Positions in Å of the reacting groups and the atoms that hold them, with the vacuum along +z. The slab is periodic in its plane, so two bonded atoms may be printed a cell apart. The minima and saddles are r²SCAN+rVV10's.", "the path's start": "O109 -1.45 8.90 15.44; O121 -3.69 8.85 16.78; Hf126 -1.89 8.82 17.58; O128 -1.26 10.78 17.21; C132 -2.89 8.71 20.72; O133 -2.34 8.76 19.45; H134 -2.50 9.52 21.35; H135 -2.65 7.76 21.21; H136 -3.98 8.80 20.68; O138 -1.30 6.89 17.14; O142 0.39 8.74 18.08; H143 0.69 7.84 17.93; H144 0.83 9.28 17.35", "the saddle": "O109 -1.50 8.90 15.46; O121 -3.74 8.93 16.77; Hf126 -1.94 8.83 17.51; O128 -1.27 10.77 17.22; C132 -4.27 7.83 19.68; O133 -2.95 8.00 19.22; H134 -4.44 8.41 20.59; H135 -4.46 6.77 19.89; H136 -4.97 8.17 18.90; O138 -1.08 7.00 17.14; O142 -0.96 9.02 19.48; H143 -1.98 8.40 19.77; H144 -0.10 8.67 19.72", "the path's end": "O109 -1.51 8.90 15.48; O121 -3.76 8.97 16.79; Hf126 -1.96 8.82 17.54; O128 -1.27 10.76 17.21; C132 -4.64 7.72 19.38; O133 -3.24 7.66 19.08; H134 -4.81 8.41 20.21; H135 -5.01 6.73 19.63; H136 -5.13 8.10 18.49; O138 -1.10 7.00 17.13; O142 -1.24 9.01 19.44; H143 -2.69 7.86 19.85; H144 -0.38 9.35 19.68"}, "notes_on_the_results": {"doubts": ["In the adsorbed complex, from which the barrier counts, the gas is bonded to Hf102 and not to the reacting site. It binds there by 1.35 eV in r²SCAN+rVV10, so much of that value may be its release, and not the reaction's own barrier."]}, "run_times": ["search for the lowest product with the learned potential PET-MAD and D3(BJ), 2 runs (144 to 147 atoms): 538 to 731 s each on 16 vCPUs (AMD EPYC, Intel Xeon).", "first guesses at the step's saddles with the learned potential PET-MAD and D3(BJ), 2 runs (144 to 147 atoms): 523 to 758 s each on 16 vCPUs (AMD EPYC).", "relaxations with a learned potential, and not DFT, 3 runs (138 to 144 atoms): 30 to 46 s each on one shared H100.", "checks of the proposed structures with the learned potential PET-MAD and D3(BJ), 3 runs (144 to 147 atoms): 80 to 518 s each on 8 vCPUs (AMD EPYC).", "r²SCAN+rVV10 relaxation in our DFT code, with the learned potential PET-MAD choosing the steps, 16 runs (126 to 144 atoms): 44 to 238 s each on 16 vCPUs (AMD EPYC, Intel Xeon).", "r²SCAN+rVV10 single point in our DFT code, with a search for lower electronic states, 19 runs (126 to 144 atoms): 99 to 598 s each on 16 vCPUs (AMD EPYC, Intel Xeon).", "r²SCAN+rVV10 relaxation of a molecule in our DFT code, with the learned potential PET-MAD choosing the steps (21 atoms): 103 s on 16 vCPUs (AMD EPYC).", "r²SCAN+rVV10 single point of a molecule in our DFT code, with a search for lower electronic states (21 atoms): 54 s on 16 vCPUs (AMD EPYC).", "search for the step's paths with the learned potential PET-MAD and D3(BJ) (144 atoms): 8,945 s on 16 vCPUs (AMD EPYC).", "searches for saddles and their ends with a learned potential, and not DFT, 3 runs (144 atoms): 31 to 414 s each on one shared H100.", "turning groups about their bonds, with no energies: 2 s on 4 vCPUs (AMD EPYC).", "r²SCAN+rVV10 relaxation of a molecule in our DFT code, with the learned potential PET-MAD choosing the steps, 3 runs (3 to 6 atoms): 12 to 31 s each on 8 vCPUs (AMD EPYC).", "r²SCAN+rVV10 single point of a molecule in our DFT code, with a search for lower electronic states, 3 runs (3 to 6 atoms): 15 to 24 s each on 8 vCPUs (AMD EPYC).", "r²SCAN+rVV10 search for saddles and their ends in our DFT code, with the learned potential PET-MAD choosing the steps (144 atoms): 2,349 s on 16 vCPUs (AMD EPYC).", "rev-vdW-DF2 single point of a molecule in our DFT code, with a search for lower electronic states, 2 runs (3 to 6 atoms): 11 to 17 s each on 8 vCPUs (AMD EPYC).", "RPBE single point of a molecule in our DFT code, with a search for lower electronic states, 2 runs (3 to 6 atoms): 6 to 15 s each on 8 vCPUs (AMD EPYC).", "HSE06-D3(BJ) single point of a molecule in our DFT code, with a search for lower electronic states, 2 runs (3 to 6 atoms): 12 to 26 s each on 8 vCPUs (AMD EPYC).", "ωB97M-V single point of a molecule in our DFT code, with a search for lower electronic states, 2 runs (3 to 6 atoms): 34 to 54 s each on 8 vCPUs (AMD EPYC).", "rev-vdW-DF2 single point in our DFT code, with a search for lower electronic states (141 atoms): 101 s on 16 vCPUs (Intel Xeon).", "RPBE single point in our DFT code, with a search for lower electronic states (141 atoms): 100 s on 16 vCPUs (AMD EPYC).", "HSE06-D3(BJ) single point in our DFT code, with a search for lower electronic states (141 atoms): 23 s on one H200.", "ωB97M-V single point in our DFT code, with a search for lower electronic states (141 atoms): 66 s on one H200.", "rev-vdW-DF2 single points on 4 structures in our DFT code, with a search for lower electronic states (144 atoms): 843 s on 16 vCPUs (Intel Xeon).", "RPBE single points on 4 structures in our DFT code, with a search for lower electronic states (144 atoms): 313 s on 16 vCPUs (AMD EPYC).", "HSE06-D3(BJ) single points on 4 structures in our DFT code, with a search for lower electronic states (144 atoms): 98 s on one H200.", "ωB97M-V single points on 4 structures in our DFT code, with a search for lower electronic states (144 atoms): 268 s on one H200.", "r²SCAN+rVV10 force constants by finite differences in our DFT code, 5 runs (138 to 144 atoms): 991 to 1,566 s each on 16 vCPUs (AMD EPYC).", "r²SCAN+rVV10 force constants by finite differences in our DFT code, 2 runs (3 to 6 atoms): 35 to 104 s each on 8 vCPUs (AMD EPYC)."]}